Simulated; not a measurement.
{"material": "AlN with In on 4.17% of the cation sites and Gd on 4.17% of the cation sites, stress-free", "wanted": "its permittivity, stiffness and piezoelectric constants", "series": ["AlN with 2 X on cation sites and 2 Gd on cation sites, in a cell of 48 formula units, stress-free: the element X changes", "AlN with 2 In on cation sites and 2 X on cation sites, in a cell of 48 formula units, stress-free: the element X changes", "AlN with n In on cation sites and n Gd on cation sites, in a cell of 48 formula units, stress-free: the number n changes"], "method": "Plane-wave PAW DFT in our DFT code, at 0 K, in a neutral periodic cell of 48 formula units, Al44In2Gd2N48, with a smooth cutoff centred at 570 eV (510 in HSE06). Structures were searched with the learned potential PET-MAD, and relaxed on the forces of r²SCAN+rVV10. The cations are in one fixed quasi-random arrangement. The cell's a and c are relaxed, and it keeps its hexagonal shape. The 4f shell of Gd is held in the core. Values in r²SCAN, PBEsol, LDA and HSE06 are each relaxed again in that functional, on its own lattice. Gaps are between the last filled and the first empty level on four k-points that include Γ, after a search for lower electronic states. Optical permittivities and Born charges are by perturbation theory, on k-points that our DFT code refines. The ions' harmonic response, the stiffness and the Berry phases are by finite differences on the k-point (¼, ¼, ¼), and in HSE06 on those four points.", "definitions": "Permittivities are relative and at fixed strain, stiffnesses are at fixed field, and piezoelectric constants are the proper ones. All are those of one domain, with no part from moving walls, hopping defects or a change of phase. Axis 3 is c, from a cation to the anion that it bonds along c, and the tensors are averaged about it. d33f = e33/C33 and e31f = e31 − e33·C13/C33 are a clamped film's, kt² = e33²/(e33² + ε₀·ε33·C33), and the sound speed is the longitudinal one at open circuit. The effective polar frequency is that at which one vibration with all the Born charges' strength would give the ions' part of the permittivity. The shifts are means along axis 3, for a field or a strain along it, and linearity is tested only there. Coordinations are Hoppe's effective ones.", "known_errors": ["Mean errors of r²SCAN+rVV10 against measurements at room temperature, with marks that were set beforehand: undoped wurtzites' stiffness, 5% on 15 values (mark 10%); undoped wurtzites' piezoelectric constants, 17% on 6 values (mark 20%); undoped wurtzites' static permittivity, 8% on 5 values (mark 15%); AlScN's stiffness, 5% on 14 values (mark 10%) and 8% on 6 changes with doping (mark 50%); AlScN's piezoelectric constants e, 10% on 11 values (mark 20%) and 22% on 2 changes with doping (mark 50%); AlScN's piezoelectric constants d, 13% on 7 values (mark 30%); d33 in wurtzite alloys other than AlScN, 57% on 4 values (mark 30%), which misses; their gain in d33, 37% on 6 changes with doping (mark 50%); AlN alloys' coupling, 36% on 7 values (mark 30%) and 65% on 2 changes with doping (mark 50%), which misses; AlN alloys' sound speed, 6% on 5 values (mark 7%) and 20% on 3 changes with doping (mark 50%); AlN alloys' static permittivity, 19% on 8 values (mark 20%); wurtzites' optical permittivity, 12% on 11 values (mark 10%) and 37% on 5 changes with doping (mark 50%), which misses.", "For AlN and its alloys alone, the sizes were off by these amounts: static permittivity −35 to +15% (9 values); constants e −13 to +24% (14 values); constants d −22 to +28% (9 values); coupling −4 to +94% (7 values); stiffness −16 to +14% (19 values); optical permittivity −6 to −3% (3 values).", "Most alloys' measured values are films' or resonators', and laboratories differ by up to about half, so that error may not all be the method's. Strained films, GaN's piezoelectric constants and hosts other than AlN, GaN and ZnO weren't checked against measurements.", "Against denser k-meshes, in three alloys, the semilocal permittivities, stiffnesses and e33 moved by 0.2% at most, and the shears' e by under 2%.", "In 8 polar cells VASP, along our DFT code's patterns of shifts, differed on average by 12.6% in the ions' part of ε33, 1.2% in e33 and 0.3% in C33.", "In 12 nitride alloys, the standard deviation between two or three quasi-random arrangements was 0 to 8% in e33, 1 to 12% in d33f and 0 to 5% in ε33."], "phases": {"wurtzite": {"static_permittivity_33": {"r²SCAN+rVV10": 9.83, "r²SCAN": 9.86, "PBEsol": 10.5, "LDA": 10.22, "HSE06": 9.8}, "static_permittivity_11": {"r²SCAN+rVV10": 8.32, "r²SCAN": 8.34, "PBEsol": 8.84, "LDA": 8.64, "HSE06": 8.25}, "optical_permittivity_33": {"r²SCAN+rVV10": 4.63, "r²SCAN": 4.61, "PBEsol": 5.05, "LDA": 4.94, "HSE06": 4.52}, "optical_permittivity_11": {"r²SCAN+rVV10": 4.46, "r²SCAN": 4.44, "PBEsol": 4.85, "LDA": 4.75, "HSE06": 4.36}, "e33_C_per_m2": {"r²SCAN+rVV10": 1.52, "r²SCAN": 1.47, "PBEsol": 1.59, "LDA": 1.65, "HSE06": 1.53}, "e31_C_per_m2": {"r²SCAN+rVV10": -0.61, "r²SCAN": -0.58, "PBEsol": -0.64, "LDA": -0.67, "HSE06": -0.61}, "e15_C_per_m2": {"r²SCAN+rVV10": -0.35, "r²SCAN": -0.33, "PBEsol": -0.37, "LDA": -0.39, "HSE06": -0.34}, "d33_pm_per_V": {"r²SCAN+rVV10": 5.8, "r²SCAN": 5.6, "PBEsol": 6.8, "LDA": 6.8, "HSE06": 6.0}, "d31_pm_per_V": {"r²SCAN+rVV10": -2.5, "r²SCAN": -2.4, "PBEsol": -2.9, "LDA": -2.9, "HSE06": -2.5}, "d15_pm_per_V": {"r²SCAN+rVV10": -3.2, "r²SCAN": -3.0, "PBEsol": -3.7, "LDA": -3.7, "HSE06": -3.1}, "d33f_pm_per_V": {"r²SCAN+rVV10": 4.29, "r²SCAN": 4.17, "PBEsol": 4.87, "LDA": 4.83, "HSE06": 4.38}, "e31f_C_per_m2": {"r²SCAN+rVV10": -1.08, "r²SCAN": -1.04, "PBEsol": -1.17, "LDA": -1.23, "HSE06": -1.1}, "thickness_coupling_kt2_percent": {"r²SCAN+rVV10": 7.0, "r²SCAN": 6.5, "PBEsol": 7.7, "LDA": 8.1, "HSE06": 7.2}, "C33_GPa": {"r²SCAN+rVV10": 353, "r²SCAN": 352, "PBEsol": 326, "LDA": 342, "HSE06": 350}, "C11_GPa": {"r²SCAN+rVV10": 368, "r²SCAN": 367, "PBEsol": 343, "LDA": 359, "HSE06": 368}, "C12_GPa": {"r²SCAN+rVV10": 139, "r²SCAN": 136, "PBEsol": 134, "LDA": 142, "HSE06": 139}, "C13_GPa": {"r²SCAN+rVV10": 111, "r²SCAN": 109, "PBEsol": 110, "LDA": 116, "HSE06": 112}, "C44_GPa": {"r²SCAN+rVV10": 109, "r²SCAN": 110, "PBEsol": 99, "LDA": 103, "HSE06": 110}, "sound_speed_along_c_km_per_s": {"r²SCAN+rVV10": 9.95, "r²SCAN": 9.94, "PBEsol": 9.63, "LDA": 9.76, "HSE06": 9.92}, "gap_eV": {"r²SCAN+rVV10": 4.04, "r²SCAN": 4.05, "PBEsol": 3.38, "LDA": 3.61, "HSE06": 4.84}, "lattice_constants_A": {"r²SCAN+rVV10": [3.154, 5.037], "r²SCAN": [3.157, 5.044], "PBEsol": [3.161, 5.045], "LDA": [3.136, 5.005], "HSE06": [3.155, 5.032]}, "what_explains_them_in_r²SCAN+rVV10": {"c_over_a": 1.597, "mean_u": 0.3825, "least_and_most_buckling_of_a_column_A": [0.41, 0.65], "volume_per_cation_site_A3": 21.69, "density_g_per_cm3": 3.834, "by_element": {"Al": {"coordination": 4.0, "bond_A": 1.897, "bader_charge_e": 2.5, "born_charge_11_33_e": [2.56, 2.7], "shift_against_N_pm_per_MV_per_cm": 0.22, "shift_against_N_pm_per_percent_of_strain": 0.87}, "In": {"coordination": 4.0, "bond_A": 2.114, "bader_charge_e": 1.54, "born_charge_11_33_e": [2.64, 2.76], "shift_against_N_pm_per_MV_per_cm": 0.28, "shift_against_N_pm_per_percent_of_strain": 1.85}, "Gd": {"coordination": 4.0, "bond_A": 2.21, "bader_charge_e": 1.87, "born_charge_11_33_e": [3.13, 3.35], "shift_against_N_pm_per_MV_per_cm": 0.33, "shift_against_N_pm_per_percent_of_strain": 2.42}, "N": {"coordination": 3.8, "bond_A": 1.905, "bader_charge_e": -2.43, "born_charge_11_33_e": [-2.58, -2.73]}}, "largest_shear_stress_that_the_held_shape_leaves_GPa": 0.3, "effective_polar_frequency_11_33_per_cm": [644, 586], "ions'_part_of_the_permittivity_33": {"linear": 5.2, "between fields of ±1 MV/cm": 5.2}, "with_the_ions_clamped": {"e33_C_per_m2": -0.48, "C33_GPa": 449}, "ions'_part_of_e33_C_per_m2": {"linear": 2.0, "between strains of ±0.5%": 2.0}}}}, "changes": {"from": "AlN, stress-free", "the wurtzite phase's static permittivity along c": {"r²SCAN+rVV10": 0.68, "r²SCAN": 0.69, "PBEsol": 0.71, "LDA": 0.69, "HSE06": 0.65, "methods_agree_on_the_sign": "yes"}, "the wurtzite phase's e33, in C/m²": {"r²SCAN+rVV10": 0.01, "r²SCAN": 0.01, "PBEsol": 0.0, "LDA": 0.01, "HSE06": 0.0, "methods_agree_on_the_sign": "too close to tell"}, "the wurtzite phase's d33 with its plane clamped, in pm/V": {"r²SCAN+rVV10": 0.37, "r²SCAN": 0.36, "PBEsol": 0.39, "LDA": 0.4, "HSE06": 0.36, "methods_agree_on_the_sign": "yes"}, "the wurtzite phase's thickness coupling kt², in %": {"r²SCAN+rVV10": 0.2, "r²SCAN": 0.1, "PBEsol": 0.1, "LDA": 0.2, "HSE06": 0.1, "methods_agree_on_the_sign": "too close to tell"}, "the wurtzite phase's C33, in GPa": {"r²SCAN+rVV10": -31, "r²SCAN": -32, "PBEsol": -28, "LDA": -29, "HSE06": -31, "methods_agree_on_the_sign": "yes"}}, "r²SCAN+rVV10_structure_of_the_wurtzite_phase": {"cell_A": [[9.461, 0.0, 0.0], [0.0, 10.924, 0.0], [0.0, 0.0, 10.074]], "fractional_positions": {"Al": "0.9992 0.0021 0.9999; 0.1652 0.2498 0.9996; 0.0020 0.1664 0.2503; 0.1584 0.4146 0.2452; 0.9945 0.9995 0.5003; 0.1592 0.2495 0.4996; 0.9998 0.1667 0.7493; 0.1607 0.4171 0.7571; 0.9977 0.5008 0.0001; 0.1639 0.7504 0.0010; 0.0038 0.6681 0.2496; 0.1619 0.9172 0.2454; 0.9938 0.4980 0.5001; 0.1612 0.7552 0.4996; 0.0014 0.6657 0.7498; 0.1626 0.9166 0.7551; 0.3320 0.0009 0.0006; 0.5003 0.2458 0.0044; 0.3299 0.1700 0.2469; 0.5076 0.4057 0.2449; 0.5084 0.2441 0.4946; 0.3310 0.1642 0.7534; 0.3306 0.5018 0.0077; 0.4953 0.7540 0.9944; 0.3280 0.6783 0.2465; 0.4983 0.9222 0.2451; 0.5029 0.7560 0.5086; 0.3276 0.6722 0.7565; 0.5012 0.9185 0.7551; 0.6685 0.0005 0.9994; 0.8344 0.2488 0.9998; 0.6702 0.1631 0.2493; 0.8369 0.4093 0.2503; 0.6737 0.9976 0.4995; 0.8338 0.2483 0.4988; 0.6690 0.1617 0.7492; 0.8381 0.4144 0.7510; 0.6700 0.4948 0.9992; 0.8395 0.7536 0.9950; 0.8395 0.9210 0.2486; 0.6769 0.4965 0.5054; 0.8358 0.7502 0.5081; 0.6697 0.6690 0.7509; 0.8352 0.9179 0.7508", "In": "0.3324 0.0005 0.4975; 0.4985 0.4126 0.7537", "Gd": "0.3336 0.5007 0.4861; 0.6657 0.6681 0.2466", "N": "0.0012 0.0050 0.1879; 0.1647 0.2505 0.1871; 0.9978 0.1629 0.4410; 0.1387 0.4054 0.4297; 0.0001 0.0011 0.6907; 0.1667 0.2511 0.6917; 0.0001 0.1670 0.9385; 0.1648 0.4168 0.9472; 0.9961 0.5022 0.1885; 0.1631 0.7514 0.1881; 0.9987 0.6643 0.4418; 0.1465 0.9133 0.4325; 0.9995 0.4995 0.6907; 0.1639 0.7535 0.6905; 0.0015 0.6654 0.9379; 0.1645 0.9167 0.9443; 0.3292 0.0039 0.1930; 0.5009 0.2410 0.1911; 0.3315 0.1862 0.4340; 0.5306 0.4037 0.4332; 0.3307 0.9975 0.7090; 0.4999 0.2300 0.6830; 0.3326 0.1680 0.9425; 0.4970 0.4147 0.9635; 0.3340 0.5018 0.2044; 0.4773 0.7654 0.1769; 0.3341 0.6974 0.4332; 0.5195 0.9122 0.4331; 0.3145 0.5098 0.7061; 0.4978 0.7516 0.6990; 0.3300 0.6675 0.9444; 0.5010 0.9207 0.9419; 0.6697 0.9987 0.1882; 0.8367 0.2453 0.1901; 0.6726 0.1604 0.4386; 0.8348 0.4138 0.4401; 0.6685 0.9966 0.6901; 0.8329 0.2487 0.6896; 0.6672 0.1670 0.9396; 0.8357 0.4140 0.9388; 0.6724 0.4761 0.1822; 0.8576 0.7632 0.1805; 0.6670 0.6653 0.4690; 0.8345 0.9129 0.4401; 0.6828 0.5049 0.6928; 0.8372 0.7525 0.6968; 0.6672 0.6665 0.9472; 0.8341 0.9196 0.9385"}}, "run_times": ["one phase's search with PET-MAD, and its r²SCAN+rVV10 relaxations in our DFT code, 2 runs (96 atoms): 183 to 308 s each on 8 vCPUs (Intel Xeon).", "r²SCAN+rVV10 relaxations and responses to fields and strains, for 1 phase, in our DFT code (96 atoms): 2,132 s on 16 vCPUs (Intel Xeon).", "the phases relaxed again in r²SCAN, in our DFT code, with steps from PET-MAD (96 atoms): 39 s on 8 vCPUs (AMD EPYC).", "r²SCAN relaxations and responses to fields and strains, for 1 phase, in our DFT code (96 atoms): 798 s on 16 vCPUs (Intel Xeon).", "the phases relaxed again in PBEsol, in our DFT code, with steps from PET-MAD (96 atoms): 68 s on 8 vCPUs (Intel Xeon).", "PBEsol relaxations and responses to fields and strains, for 1 phase, in our DFT code (96 atoms): 319 s on 16 vCPUs (AMD EPYC).", "the phases relaxed again in LDA, in our DFT code, with steps from PET-MAD (96 atoms): 39 s on 8 vCPUs (Intel Xeon).", "LDA relaxations and responses to fields and strains, for 1 phase, in our DFT code (96 atoms): 933 s on 16 vCPUs (Intel Xeon).", "HSE06 relaxations and responses to fields and strains, for 1 phase, in our DFT code (96 atoms): 9,576 s on 16 vCPUs (Intel Xeon)."]}